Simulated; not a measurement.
{"formula": "Ca2ScCrO6", "space_group": "P2_1/c", "property": "band gap and magnetic moments under pressure", "method": {"name": "r²SCAN+U (U = 1 eV on Cr), from cells of slightly less and more volume with the shape and atoms relaxed, at 0 K", "program": "dft", "known_error": "In our tests of r²SCAN on nine mostly stiff crystals without moments, the gap's dE/d ln V was on average 1.0 eV from the measured one and its dE/dP 7 meV per GPa, though a soft crystal's error per GPa can be many times that, and those tests say nothing of a magnet's slopes."}, "notes": ["The remaining notes are on the crystal's structure and ground state.", "r²SCAN+U can choose the wrong magnetic order, or give one to a crystal that really has none."], "caution": "Some of these results are doubtful; see the notes after them.", "structure": {"cell": {"a": 5.346, "b": 5.494, "c": 9.327, "beta": 124.47}, "sites": [["Ca", "4e", 0.2599, 0.0494, 0.7512], ["Sc", "2a", 0, 0, 0], ["Cr", "2d", 0.5, 0, 0.5], ["O", "4e", 0.1816, 0.0241, 0.262], ["O", "4e", 0.2647, 0.6885, 0.0395], ["O", "4e", 0.3526, 0.216, 0.0448]], "relaxed_in": "r²SCAN+U (U = 1 eV on Cr)", "starting_structure": "a calculated one from the Alexandria database"}, "values": {"gap_slope_with_pressure_meV_per_GPa": -9.1, "gap_slope_with_log_volume_eV": 1.56, "least_direct_gap_slope_with_log_volume_eV": 0.21, "log_moment_slope_with_log_volume": 1.0, "hydrostatic_bulk_modulus_GPa": 171}, "ground_state": {"method": "r²SCAN+U", "program": "dft", "energy_above_hull_meV_per_atom": 84, "band_gap_eV": 0.14, "magnetic_order": "ferromagnetic"}, "notes_on_the_results": {"notes": ["With 1% less and more volume (steps of 0.01 in ln V), and the shape and atoms relaxed, in the same magnetic order, the pressure changes by +1.75 and −1.67 GPa, which is a bulk modulus of 171 GPa. Each 1% of volume changes a by 0.34%, b by 0.32% and c by 0.33%, and the angles too.", "The r²SCAN+U gap changes by −16 meV when squeezed and by +16 meV when stretched, so dE/d ln V is 1.56 eV and dE/dP is −9.1 meV per GPa.", "The least direct gap changes by −2 meV when squeezed and by +3 meV when stretched, so its dE/d ln V is 0.21 eV and its dE/dP is −1.2 meV per GPa.", "The integral of the spin density's size, which is 0.15 μB per atom, changes by −0.98% when squeezed and by +1.02% when stretched, so d ln m/d ln V is 1.00. The net moment doesn't change.", "A slope of under 1 eV in the volume is within the method's error, so even its sign is unsure.", "The remaining notes are on the crystal's structure and ground state.", "The gap depends on the magnetic order: on the k-points of the final runs in r²SCAN+U, an order with opposed spins at +8.7 meV per Cr has a gap about 0.4 eV wider than the given order's.", "In our tests on oxides of tetravalent or pentavalent Cr, so narrow a gap in r²SCAN with a U was typically a quarter of HSE06's. So it may be several times too narrow, though the only one that we could set against measurement was too wide."]}, "run_times": {"this_property": ["r²SCAN+U relaxation in a fixed cell, 7 runs (20 atoms, 200 k-points, spin-polarised): from 36 s (2 steps) to 83 s (6 steps) on 16 vCPUs (AMD EPYC), summing to 7.0 min.", "r²SCAN+U single point with band energies, 3 runs (20 atoms, 200 k-points, bands at 183 k-points, spin-polarised): 34 to 43 s each on 16 vCPUs (AMD EPYC), summing to 1.9 min.", "Together these used 2.4 vCPU-hours."]}}